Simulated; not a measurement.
{"material": "amorphous Ta₅₀Al₂₆Si₂₄ oxide", "family": "amorphous high-κ oxides", "design": {"base": "Ta", "second": "Si", "second_percent": 24, "third": "Al", "third_percent": 26, "fourth": null, "fourth_percent": 0, "nitrogen": 0}, "nominal_atomic_percent": {"Al": 8.33, "O": 67.95, "Si": 7.69, "Ta": 16.03}, "method": "The learned potential PET-MAD-S 1.6 cooled 6 melts of about 100 atoms (starting temperature 4100 to 4400 K) at 90 to 98 K/ps, with its pressure corrected to DFT's, to 45% of their starting temperature, and then to 300 K in a few ps. r²SCAN+rVV10 then relaxed each glass's atoms and volume at 0 K. Springs kept the hot anions from pairing. So fast a quench leaves more disorder than a real glass has, and the composition may really crystallise or unmix. VASP then calculated the cells in r²SCAN+rVV10 at one k-point, without spin. A cell counts as relaxed if no force is over 0.15 eV/Å. A learned potential proposes how the ions follow a strain or a field, and directions in which it slides are pinned. That can leave one cell's modulus a fifth too high. The moduli are Voigt's averages, an upper bound. Neighbours are counted within 1.32 times the cation's usual distance to its three nearest anions, and their means are over the cations. The mean bond length averages each kind of bond's median. The formation energy is from the elements' crystals and molecules, whose runs had their own cutoff and k-meshes, with no correction. The electrons' responses are plain r²SCAN's. The spectrum is of independent electrons on a finer mesh, with the empty bands raised by HSE06's shift. Tauc's line is fitted where α is 30,000 to 200,000 per cm, and no gap is given where it ends well below the cells' lowest transitions. The index is at 633 nm, from ε∞ in a finite field, with that spectrum's dispersion.", "check_against_measurements": {"summary": "Against measurements on dense films and bulk glasses of oxides and oxynitrides, this method's mean error, and its root-mean-square error in a change, were: density 1% low and 5% (45 cases); Young's modulus 18% low and 21% (29 cases); index 1% high and 3% (34 cases); dielectric constant κ 3% low and 37% (76 cases); Tauc gap 13% low and 23% (31 cases, and 1 with no value). Over amorphous materials of all sorts, they were 1% high and 2% for 50 bond lengths, and 1% high and 13% for 53 coordination numbers. No formation energy or thermal conductivity was compared.", "properties": {"density": {"bar": "met", "least_change_taken_as_resolved": "12%"}, "Young's modulus": {"bar": "missed, with an error in a change of 21% (23% among films), against a bar of 11% and 64% for predicting no change", "least_change_taken_as_resolved": "26%"}, "refractive index": {"bar": "missed, with an error in a change of 4.1% among films, against a bar of 3.5% and 19% for predicting no change", "least_change_taken_as_resolved": "7%"}, "dielectric constant κ": {"bar": "missed, with an error in a change of 37% (45% among films), against a bar of 15% and 90% for predicting no change", "least_change_taken_as_resolved": "57%"}, "Tauc gap": {"bar": "missed, with an error in a change of 23%, against a bar of 9% and 39% for predicting no change", "least_change_taken_as_resolved": "26%"}, "mean bond length": {"bar": "missed, with an error in a change of 2.7% among films, against a bar of 2% and 22% for predicting no change", "least_change_taken_as_resolved": "4%"}, "mean coordination number": {"bar": "missed, with an error in a change of 13% (15% among films), against a bar of 10% and 69% for predicting no change", "least_change_taken_as_resolved": "17%"}}}, "density_g_per_cm3": {"mean": 5.411, "standard_error": 0.096, "cells": 6}, "youngs_modulus_gpa": {"mean": 90.526, "standard_error": 6.749, "cells": 6}, "refractive_index": {"mean": 1.86, "standard_error": 0.02, "cells": 4}, "static_dielectric_constant": {"mean": 10.495, "standard_error": 0.672, "cells": 4}, "tauc_gap_ev": {"mean": 4.891, "standard_error": 0.031, "cells": 4}, "mean_coordination": {"mean": 4.823, "standard_error": 0.046, "cells": 6}, "mean_bond_length_angstrom": {"mean": 1.844, "standard_error": 0.006, "cells": 6}, "formation_energy_ev_per_atom": {"mean": -3.033, "standard_error": 0.008, "cells": 6}, "reuss_lower_bound_on_youngs_modulus_gpa": 83.364, "neighbours": {"Al": {"O": {"number": 4.26, "median_distance_angstrom": 1.774}}, "O": {"Al": {"number": 0.523, "median_distance_angstrom": 1.774}, "Si": {"number": 0.452, "median_distance_angstrom": 1.626}, "Ta": {"number": 1.3, "median_distance_angstrom": 1.949}}, "Si": {"O": {"number": 4.0, "median_distance_angstrom": 1.626}}, "Ta": {"O": {"number": 5.51, "median_distance_angstrom": 1.949}}}, "spectrum": {"note": "Near and below the gap it includes the defect states that so fast a quench leaves.", "photon_energy_ev": [3.9, 4.4, 4.9, 5.4, 5.9, 6.4, 6.9, 7.4, 7.9], "epsilon_2": [0.0, 0.0, 0.034, 0.353, 1.204, 2.506, 3.404, 3.66, 3.451]}, "notes_on_the_results": {"remarks": ["HSE06's highest filled and lowest empty levels at Γ, which may be a defect's, lie 4.90, 4.75, 4.68, 4.67 eV apart in the cells. It puts the six levels on each side of the gap 1.12 eV further apart, on average, than r²SCAN does.", "Tauc's line is fitted to the cells' mean r²SCAN spectrum of independent electrons, raised by that much, where α is 30,000 to 200,000 cm⁻¹. α first reaches 10,000 cm⁻¹ at 5.10 eV and 100,000 cm⁻¹ at 5.70 eV.", "The cells' own indices are 1.833, 1.820, 1.888, 1.898, and those cells' mean density is 5.500 g/cm³."]}, "run_times": ["melt and quench on the learned potential PET-MAD-S 1.6 (with VASP's single points, to correct its pressure), 6 runs (97 to 103 atoms): 2,812 to 7,262 s each on 4 vCPUs (AMD EPYC, Intel Xeon).", "r²SCAN+rVV10 relaxation in VASP, 6 runs (97 to 103 atoms): 276 to 1,035 s each on 16 vCPUs (AMD EPYC, Intel Xeon).", "r²SCAN response to a field in VASP, 4 runs (100 to 103 atoms): 1,124 to 2,067 s each on 16 vCPUs (AMD EPYC, Intel Xeon).", "r²SCAN+rVV10 force constants in VASP, 4 runs (100 to 103 atoms): 447 to 877 s each on 16 vCPUs (AMD EPYC, Intel Xeon).", "r²SCAN+rVV10 elastic constants in VASP, 6 runs (97 to 103 atoms): 598 to 1,089 s each on 16 vCPUs (AMD EPYC, Intel Xeon).", "HSE06 levels in VASP, 4 runs (100 to 103 atoms): 150 to 173 s each on 16 vCPUs (AMD EPYC, Intel Xeon).", "r²SCAN optical spectrum in VASP, 4 runs (100 to 103 atoms): 359 to 868 s each on 16 vCPUs (Intel Xeon)."]}